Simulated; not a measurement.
{"formula": "CaPd3Sn2", "space_group": "P6/mmm", "property": "electric field gradients and quadrupole couplings", "method": {"name": "r²SCAN", "program": "our DFT code", "known_error": "In our tests on 74 crystals, 83 quadrupole couplings of various elements lay typically 10% from the measured ones, and within 25% four times in five, though small ones can be far off."}, "notes": ["The gradients are for atoms at rest. Vzz is the tensor's principal value of largest size. A coupling is the size of eQVzz/h, for the isotope's tabulated quadrupole moment Q (Stone, IAEA, INDC(NDS)-0833, 2021).", "Spin–orbit coupling is left out, which can move the gradients at and beside Sn. In our tests it moved some heavy elements' by next to nothing, and Bi's in Bi₂Se₃ by over half.", "The gradient at Pd is what is left of large parts that cancel. In our repeats of gradients over 0.3 × 10²¹ V/m² that passed our other checks, our DFT code's and VASP's sizes differed by over a quarter at 3 of 36 sites of Pd and 12 of 55 of Pt."], "caution": "Some of these results are doubtful; see the notes after them.", "values": {"sites": {"Ca": {"Vzz_1e21_V_per_m2": 1.26, "asymmetry": 0.0, "Vzz_axis": "along c", "isotope": "43Ca", "quadrupole_coupling_size_MHz": 1.24, "highest_NQR_line_MHz": 0.265}, "Pd": {"Vzz_1e21_V_per_m2": -3.47, "asymmetry": 0.69, "isotope": "105Pd", "quadrupole_coupling_size_MHz": 55.4, "highest_NQR_line_MHz": 15.4}, "Sn": {"Vzz_1e21_V_per_m2": -16.7, "asymmetry": 0.0}}}, "structure": {"cell": {"a": 5.848, "c": 4.198}, "sites": [["Ca", "1a", 0, 0, 0], ["Pd", "3g", 0.5, 0, 0.5], ["Sn", "2c", "1/3", "2/3", 0]], "relaxed_in": "r²SCAN", "starting_structure": "a calculated one from the Alexandria database"}, "ground_state": {"method": "r²SCAN", "program": "our DFT code", "energy_above_hull_meV_per_atom": 56, "magnetic_order": "none"}, "notes_on_the_results": {"notes": ["At Pd and Sn, a coarser mesh of k-points may change the gradient by up to a quarter, or by 0.04 × 10²¹ V/m² where it is small.", "The remaining notes are on the crystal's structure and ground state.", "The crystal lies 56 meV per atom above another structure of this formula, one built by analogy with a form of CePd₃Sn₂, in space group Pnma."]}, "run_times": {"this_property": ["Our DFT code, r²SCAN single point with electric field gradients (6 atoms, 3,920 k-points): 11 s on 16 vCPUs (Intel Xeon).", "Our DFT code, r²SCAN single point with electric field gradients (6 atoms, 1,815 k-points): 25 s on 4 vCPUs (Intel Xeon).", "Together these used 4.6 vCPU-minutes."]}}